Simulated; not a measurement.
{"formula": "CsAg2Br2F", "space_group": "P2_1/m", "property": "spin–orbit splittings at the band edges", "method": {"name": "r²SCAN with spin–orbit coupling", "program": "dft", "known_error": "In our tests on 11 semiconductors with no atom heavier than tellurium, r²SCAN's split-off energies were typically 5% under the measured ones (in Carrier and Wei, arXiv:cond-mat/0403409), while its gaps are usually too narrow, and its spin splittings have had only one test against measurement (Sakano et al., arXiv:1205.3005)."}, "notes": ["The bands, and so the gap, were made self-consistent with spin–orbit coupling, with no atom moved.", "The crystal has an inversion, which with time reversal keeps every level twofold, so no band's spins are split.", "Coordinates of k are in the reciprocal axes of the conventional cell.", "The remaining notes are on the crystal's structure and ground state.", "r²SCAN+rVV10 puts Cu's and Ag's filled d levels too high, so such a compound's gap is typically 1 to 2 eV too narrow, and can close."], "caution": "The crystal's structure or ground state is in some doubt; see the notes after the results.", "values": {"r²SCAN_gap_without_the_coupling_eV": 1.82, "r²SCAN_gap_with_the_coupling_eV": 1.8, "valence_top_at": "near k = (0.23, 0, 0.23)", "conduction_bottom_at": "Γ", "valence_spin_splitting_meV": 0, "valence_spin_splitting_coefficient_α_eV_Å": 0, "conduction_spin_splitting_meV": 0, "conduction_spin_splitting_coefficient_α_eV_Å": 0}, "structure": {"cell": {"a": 6.961, "b": 6.273, "c": 7.018, "beta": 101.04}, "sites": [["Cs", "2e", 0.1727, 0.25, 0.1617], ["Ag", "4f", 0.3155, 0.5128, 0.6563], ["Br", "2e", 0.6477, 0.25, 0.0192], ["Br", "2e", 0.9918, 0.25, 0.6405], ["F", "2e", 0.4719, 0.25, 0.5001]], "relaxed_in": "r²SCAN+rVV10", "starting_structure": "a calculated one from the Alexandria database"}, "ground_state": {"method": "r²SCAN+rVV10", "program": "dft", "energy_above_hull_meV_per_atom": 35, "magnetic_order": "none"}, "notes_on_the_results": {"notes": ["Without the coupling, neither edge is a threefold level that lies clear of the other bands, so no split-off energy is given.", "The remaining notes are on the crystal's structure and ground state.", "The crystal's relaxation moved far from the starting structure."]}, "run_times": {"this_property": ["r²SCAN single point, 2 runs (12 atoms): 9 s (36 k-points) and 29 s (126 k-points) on 4 vCPUs (Intel Xeon).", "r²SCAN single point with band energies (12 atoms, 36 k-points, bands at 89 k-points): 9 s on 16 vCPUs (Intel Xeon).", "r²SCAN single point with band energies (12 atoms, 36 k-points, bands at 15 k-points): 12 s on 4 vCPUs (Intel Xeon).", "r²SCAN+SOC single point with band energies (12 atoms, 36 k-points, with a search for the band edges over many further k-points): 19 s on 16 vCPUs (Intel Xeon).", "Together these used 11 vCPU-minutes."]}}